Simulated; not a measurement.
{"formula": "TlAlSn2F8", "space_group": "P-1", "property": "effective masses", "method": {"name": "r²SCAN without spin–orbit coupling or phonons, as the bare bands' conductivity masses, averaged over each edge's carriers at 300 K", "program": "The DFT code and BoltzTraP2 26.3.1", "known_error": "Without spin–orbit coupling, masses in compounds of Tl, Pb, Bi, Po or At can be far off, and in our tests on two lead chalcogenides were about four times the measured ones or more."}, "notes": ["A carrier's mass is the harmonic mean over directions.", "The distance to the next band is the least at one k-point, among the states within 0.1 eV of the edge.", "Spin–orbit coupling on its heavy atoms can change the masses markedly.", "Coordinates of k are in the reciprocal axes of the conventional cell.", "The remaining notes are on the crystal's structure and ground state.", "Without spin–orbit coupling, the gap in r²SCAN of a halide of Tl or Pb is typically about 10% too narrow.", "With spin–orbit coupling a gap in r²SCAN is usually too narrow, so it needn't be nearer the real one than the gap without."], "caution": "The crystal's structure or ground state is in some doubt; see the notes after the results.", "structure": {"cell": {"a": 4.925, "b": 6.454, "c": 7.395, "alpha": 67.69, "beta": 63.18, "gamma": 83.08}, "sites": [["Tl", "1a", 0, 0, 0], ["Al", "1b", 0, 0, 0.5], ["Sn", "2i", 0.4896, 0.4348, 0.2602], ["F", "2i", -0.0288, 0.7688, 0.4294], ["F", "2i", 0.3453, 0.1283, 0.2499], ["F", "2i", 0.2234, 0.8427, 0.6396], ["F", "2i", 0.2151, 0.5616, 0.0652]], "relaxed_in": "r²SCAN", "starting_structure": "a calculated one from the Alexandria database"}, "values": {"electron_mass_mₑ": 1.3, "electron_masses_by_direction_mₑ": {"at 15° from [110]": 0.57, "at 5° from [1−10]": 2.3, "at 7° from the normal to the ab plane": 7.1}, "electron_density_of_states_mass_mₑ": 2.0, "effective_density_of_conduction_states_at_300_K_per_cm3": 7.2e+19, "conduction_bottom_at": "zone-boundary point k = (0.5, 0.5, 0.5)", "distance_to_the_next_conduction_band_eV": 0.7, "hole_mass_mₑ": 1.8, "hole_masses_by_direction_mₑ": {"at 5° from c": 0.68, "at 5° from the normal to the bc plane": 9.1, "at 4° from the normal to the ac plane": 15}, "hole_density_of_states_mass_mₑ": 5.2, "effective_density_of_valence_states_at_300_K_per_cm3": 3e+20, "valence_top_at": "near k = (0.04, −0.28, 0.01)", "distance_to_the_next_valence_band_eV": 0.87}, "ground_state": {"method": "r²SCAN", "program": "dft", "energy_above_hull_meV_per_atom": 20, "magnetic_order": "none"}, "notes_on_the_results": {"notes": ["The remaining notes are on the crystal's structure and ground state.", "The crystal's relaxation moved far from the starting structure."]}, "run_times": {"this_property": ["r²SCAN single point with band energies, 5 runs (12 atoms, 45 k-points): from 7 s (bands at 164 k-points) to 17 s (bands at 320 k-points) on 16 vCPUs (Intel Xeon), summing to 50 s.", "r²SCAN single point with band energies (12 atoms, 45 k-points, bands at 1 k-point): 13 s on 4 vCPUs (Intel Xeon).", "BoltzTraP2, band interpolation and Boltzmann transport (12 atoms, 2 bands, 671 irreducible k-points): 14 s on 4 vCPUs (AMD EPYC).", "Together these used 15 vCPU-minutes."]}}